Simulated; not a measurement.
{"formula": "V2B3", "space_group": "Cmcm", "property": "dilute substitutional solute", "of": {"solute": "Ir"}, "method": {"name": "r²SCAN supercell, relaxed in a fixed cell and corrected for its strain", "program": "dft", "known_error": "In pure non-magnetic metals, plain r²SCAN missed 22 measured heats of solution by 0.13 eV on average and up to 0.5, 32 changes of volume by 0.6 Å³ and up to 3.8, with transition metals' the worst, and 18 bindings with a vacancy by 0.07 eV and up to 0.2, and all three heats at saturation were 0.3 to 0.7 eV too high; no compound was checked."}, "notes": ["One atom of Ir took the place of one of V or B in a supercell of 100 atoms that repeats every 9.4 Å, and the atoms were relaxed in the fixed cell. Each of five unlike sites was calculated.", "An element's sites are numbered in the order in which the structure lists them."], "values": {"replaces": "V", "site": ["V", "4c", 0, 0.7949, 0.25], "heat_of_solution_from_its_element_eV": 0.46, "chemical_potential_of_the_replaced_atom_for_that_heat_from_its_element_eV": -1.53, "heat_of_solution_at_saturation_eV": 0.69, "change_of_volume_Å3_per_solute_atom": 2.2}, "structure": {"cell": {"a": 3.022, "b": 18.337, "c": 2.97}, "sites": [["V", "4c", 0, 0.0706, 0.25], ["V", "4c", 0, 0.7949, 0.25], ["B", "4c", 0, 0.3823, 0.25], ["B", "4c", 0, 0.4764, 0.25], ["B", "4c", 0, 0.669, 0.25]], "relaxed_in": "r²SCAN", "starting_structure": "a measured one from the Crystallography Open Database"}, "ground_state": {"method": "r²SCAN", "program": "dft", "energy_above_hull_meV_per_atom": 2, "magnetic_order": "none"}, "notes_on_the_results": {"notes": ["Its heat of solution on V2 is 0.46 eV, counted from fcc Ir (space group Fm-3m). That is for the growth of the host that favours the solute most, with a chemical potential, counted from the element at 0 K, of −1.53 eV for V, in equilibrium with solid VB₂ from the Materials Project and solid V₃B₄ from our own calculations. The heat would be 2.68 eV on V1, 4.94 eV on B3, 4.98 eV on B2 and 5.51 eV on B1, in the growth that favours each. At saturation the heat on V2 is 0.69 eV, with chemical potentials, counted from the elements at 0 K, of −0.23 eV for Ir and −1.53 eV for V, in equilibrium with solid VB₂ from the Materials Project, solid V₃B₄ from our own calculations and solid VIr₃ from the Materials Project. That heat depends on how stable solid V₃B₄ really is, for which only a predicted structure was used. The higher the heat at saturation, the less dissolves.", "With the Ir on V2, relaxing moves the nearest atoms: 7 B by 0.04 Å outwards on average. The Ir ends 0.04 Å off the site, and as nearest neighbours has 7 B at 2.22 to 2.35 Å. By the cell's stress and the host's bulk modulus, each atom of Ir would swell the crystal by 2.2 Å³, or 27% of a mean atom's volume. The Ir has next to no moment.", "On V1 the Ir would change the volume by +3.7 Å³, and has 12 B at 2.31 to 2.38 Å. On B3 it would change the volume by +16.1 Å³, and has 2 B at 1.97 Å. On B2 it would change the volume by +17.4 Å³, and has 3 B at 1.93 Å. On B1 it would change the volume by +17.4 Å³, and has 3 B at 1.94 to 1.98 Å.", "No site between the atoms was calculated. Each cell was relaxed again after the Ir had been pushed 0.3 Å off its place, so that no symmetry could hold it. That gained no more than 0.02 eV. A lower form may still have been missed. Zero-point motion and the entropy of vibrations are left out."]}, "run_times": {"this_property": ["Choice of a supercell: 3 s on 16 vCPUs (AMD EPYC).", "r²SCAN single point, 13 runs: from 25 s (10 atoms, 1,800 k-points) to 5.6 min (100 atoms, 180 k-points) on 16 vCPUs (AMD EPYC), summing to 32 min.", "r²SCAN relaxation in a fixed cell, 15 runs (100 atoms, 18 k-points): from 46 s (4 steps) to 85 s (7 steps) on 16 vCPUs (AMD EPYC), summing to 16 min.", "Together these used 13 vCPU-hours.", "Its runs, timed or not, include those on the perfect crystal, but not any shared ones behind its elements' energies and its competing phases."]}}